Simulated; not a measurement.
{"formula": "CoGa2F9", "space_group": "C2/m", "property": "relaxed structure and formation energy", "method": {"name": "r²SCAN+U (U = 2.3 eV on Co)", "program": "dft", "known_error": "On oxides and halides with a U in our tests, it missed measured formation enthalpies by 0.03 eV per atom and volumes by 1% on average. Its competing phases and elements may have used any of our builds. Put on one zero, their energies agreed within 0.13 meV per atom in nine of ten, but about one magnetic run in fifty ended in another state."}, "notes": ["A learned potential took the relaxation's first steps, and DFT finished it. No distortion of lower symmetry was looked for, except any that an order of spins or orbitals brings, so the crystal may be unstable against one.", "The hull is built from a list of measured and predicted phases of these elements, in the same method. Most of those were relaxed by a learned potential and then loosely by DFT, which in a few left the potential's cell as it was.", "The energies of the metals with a U, and of O₂, F₂ and Cl₂, each have a shift that is fitted to measured formation enthalpies.", "In our tests on fluorides of Cr and Co, the method favoured the metal's higher valence by about 0.2 eV per metal atom, which bears on the energy above the hull.", "A label such as F1 counts that element's sites, in the structure's order.", "The formation energy is relative to Co's fitted energy, α-Ga and F₂'s fitted energy.", "Our list of phases has no other structure of this formula, so none was compared.", "Its gap is called direct or indirect in the zone of the magnetic cell, which is twice as large as the crystal's primitive cell and folds its bands.", "In our tests on five chlorides and bromides, the gap in r²SCAN with a U was up to 1.5 eV too narrow. We have tested no fluoride, whose gap may be several eV too narrow.", "r²SCAN+U can choose the wrong magnetic order, or give one to a crystal that really has none.", "With a U, an order of the d orbitals can distort a crystal far more than it really does."], "caution": "Some of these results are doubtful; see the notes after them.", "values": {"formation_energy_eV_per_atom": -2.619, "energy_above_hull_meV_per_atom": 37, "band_gap_eV": 2.47, "gap_is_direct": false, "least_direct_gap_eV": 2.49, "density_g_per_cm3": 3.8, "volume_Å3_per_atom": 13.46, "magnetic_order": "antiferromagnetic", "kind_of_order_is_decided_in_this_method": true, "net_moment_μB_per_formula_unit": 0.0, "dimensions_of_bonding": 3, "is_polar": false, "nearest_neighbours_Å": {"Co–F": 1.85, "Ga–F": 1.86}, "neighbours": {"Co": "6 F (2 at 1.85 and 4 at 1.93 Å) [CoF₆ octahedron]", "Ga": "6 F (2 at 1.86, 3 at 1.88 and 1 at 1.92 Å) [GaF₆ octahedron]", "F1": "2 Ga at 1.88 Å (180° apart)", "F2": "2 Ga at 1.88 Å (180° apart)", "F3": "1 Co at 1.85 Å and 1 Ga at 1.92 Å (Co–F–Ga 172°)", "F4": "1 Ga at 1.86 Å and 1 Co at 1.93 Å (Ga–F–Co 174°)"}, "shortest_distances_of_other_pairs_Å": {"Co–Ga": 3.76, "Ga–Ga": 3.76}, "lowest_mixture_of_other_formulas": [{"formula": "GaF3", "space_group": "R-3c", "share_of_atoms": 0.667, "formation_energy_eV_per_atom": -2.918, "structure_is_from": "the Materials Project"}, {"formula": "CoF3", "space_group": "C2/c", "share_of_atoms": 0.333, "formation_energy_eV_per_atom": -2.131}], "energy_above_that_mixture_meV_per_atom": 37}, "structure": {"cell": {"a": 9.239, "b": 5.349, "c": 6.539, "beta": 90.27}, "sites": [["Co", "2a", 0, 0, 0], ["Ga", "4i", 0.3324, 0, 0.3348], ["F", "2d", 0, 0.5, 0.5], ["F", "4f", 0.25, 0.25, 0.5], ["F", "4i", 0.1554, 0, 0.1797], ["F", "8j", 0.0939, 0.2539, 0.8373]], "relaxed_in": "r²SCAN+U (U = 2.3 eV on Co)", "before_relaxation": {"source": "a calculated one, made by putting other elements into a structure from the Materials Project or the Crystallography Open Database and relaxing it with the learned potential PET-OMat", "space_group": "P-3m1", "cell": {"a": 5.414, "c": 6.707}, "sites": [["Co", "1a", 0, 0, 0], ["Ga", "2d", "1/3", "2/3", 0.3342], ["F", "3f", 0.5, 0, 0.5], ["F", "6i", 0.1674, 0.8326, 0.1686]]}}, "notes_on_the_results": {"notes": ["The crystal's relaxation began in space group P-3m1 with 12 atoms in the primitive cell, and didn't keep that symmetry.", "Through its 6 F, Co shares corners with 6 Ga. Through its 6 F, Ga shares corners with 3 Co and 3 Ga (Ga–F–Ga 180°).", "Occupations of the d shells' natural orbitals, out of 1 for each spin, with U = 2.3 eV on Co: Co, majority 1.00, 0.99 × 4 and minority 1.00, 0.27, 0.17, 0.12 × 2.", "The electrons with a U may settle in several states, and this is the lowest that a search found in this cell. The orbitals with a U have less symmetry than the starting structure, and the atoms were free to follow."]}, "run_times": {"relaxation_and_ground_state": ["r²SCAN+U single point (12 atoms, 72 k-points, spin-polarised): 17 s on 4 vCPUs (AMD EPYC).", "r²SCAN+U search for the lowest filling of the orbitals, 4 runs (spin-polarised, light settings): from 31 s to 1.8 min (both of those: 12 atoms, 18 k-points) on 4 vCPUs (AMD EPYC), summing to 4.5 min.", "r²SCAN+U single point, 19 runs: from 7 s (12 atoms, 60 k-points, light settings) to 25 s (12 atoms, 75 k-points, spin-polarised) on 4 vCPUs (AMD EPYC), summing to 5.1 min.", "r²SCAN+U single point, 5 runs (24 atoms, spin-polarised, light settings): from 7 s to 14 s (both of those: 36 k-points) on 16 vCPUs (AMD EPYC), summing to 50 s.", "r²SCAN+U relaxation, 8 runs: from 9 s (12 atoms, 60 k-points, spin-polarised, 4 steps) to 1.7 min (24 atoms, 120 k-points, spin-polarised, 11 steps) on 16 vCPUs (AMD EPYC), summing to 4.3 min.", "r²SCAN+U relaxation (12 atoms, 60 k-points, 7 steps): 21 s on 4 vCPUs (AMD EPYC).", "r²SCAN+U single point with band energies, 2 runs (24 atoms, 120 k-points, spin-polarised): 34 s (bands at 51 k-points) and 50 s (bands at 133 k-points) on 16 vCPUs (AMD EPYC).", "Together these used 2.4 vCPU-hours."]}}